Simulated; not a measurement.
{"formula": "BaCaMgF6", "space_group": "P-31c", "property": "surface energy and band edges", "of": {"face": "(1 0 -1 2)", "termination": "F, with 2 F at 0.11 Å beneath it as cut"}, "method": {"name": "r²SCAN on a slab, with HSE06 for the band edges that are marked so", "program": "dft", "known_error": "In our tests on ten faces, ionisation energies were on average 0.4 eV off in HSE06 and 0.8 in r²SCAN, and up to 1.1 and 1.7 too low (MgO), and seven faces' affinities 0.3 and 0.4 eV off on average, and up to 0.9 and 1.2; the surface energy is untested."}, "notes": ["The band edges are the crystal's own, and leave out the face's states in the gap.", "The cut breaks 4.8 Ba–F (2.62 Å), 2.4 Ca–F (2.24 Å) and 2.4 Mg–F (2.00 Å) bonds per nm², for the two new faces together.", "The slab is bare and stoichiometric. A learned potential (PET-OMat) chose its cut and starting positions, from which r²SCAN relaxed it, with its middle held. A reconstruction may have been missed.", "The remaining notes are on the crystal's structure and ground state.", "The gap of a halide in r²SCAN is typically 25 to 35% too narrow, by our tests."], "caution": "Some of these results are doubtful; see the notes after them.", "values": {"surface_energy_J_per_m2": 0.49, "ionisation_energy_eV": 8.71, "electron_affinity_eV": 1.18, "ionisation_energy_hse06_eV": 9.77, "electron_affinity_hse06_eV": 0.9, "gap_at_face_eV": 6.77, "filled_surface_states_above_valence_top_eV": 0.76, "tensile_surface_stress_averaged_over_directions_N_per_m": 0.6, "outer_atoms_move_out_from_slab_middle_A": {"F": -0.09}}, "structure": {"cell": {"a": 5.649, "c": 10.852}, "sites": [["Ba", "2b", 0, 0, 0], ["Ca", "2c", "1/3", "2/3", 0.25], ["Mg", "2d", "2/3", "1/3", 0.25], ["F", "12i", 0.0322, 0.3843, 0.6464]], "relaxed_in": "r²SCAN", "starting_structure": "a calculated one from the Alexandria database", "slab": {"atoms": 90, "thickness_A": 18.2, "surface_cell": {"a": 5.65, "b": 14.61, "gamma": 90.0}}}, "ground_state": {"method": "r²SCAN", "program": "dft", "energy_above_hull_meV_per_atom": 76, "magnetic_order": "none"}, "notes_on_the_results": {"notes": ["The gap is wider than any in our tests, so the band edges may be off by more than in those."]}, "run_times": {"this_property": ["The learned potential PET-OMat, first guess at the structure, which DFT may not use (18 atoms): 9 s on 4 vCPUs (AMD EPYC).", "The learned potential PET-OMat, screening and relaxations of candidate slabs, 3 runs (at most 128 atoms): from 4.2 min (1 face) to 12 min (13 faces) on 16 vCPUs (AMD EPYC), summing to 21 min.", "r²SCAN relaxation in a fixed cell, 10 runs (6 k-points, cell with vacuum): from 30 s (54 atoms, 6 steps) to 1.9 min (90 atoms, 7 steps) on 16 vCPUs, summing to 11 min.", "r²SCAN single point, 17 runs (cell with vacuum): from 8 s (54 atoms, 6 k-points) to 2.9 min (90 atoms, 8 k-points) on 16 vCPUs, summing to 14 min.", "r²SCAN single point, 3 runs (18 atoms): from 23 s (40 k-points) to 30 s (56 k-points) on 4 vCPUs (Intel Xeon), summing to 76 s.", "r²SCAN single point with band energies, 5 runs (90 atoms, 8 k-points, bands at 22 k-points, cell with vacuum): 92 s to 6.2 min each on 16 vCPUs, summing to 17 min.", "r²SCAN single point with band energies (18 atoms, 32 k-points, bands at 1 k-point): 11 s on 4 vCPUs (Intel Xeon).", "HSE06 single point (18 atoms, 32 k-points): 19 s on 16 vCPUs (AMD EPYC).", "HSE06 single point, 5 runs (54 atoms, cell with vacuum): from 88 s (6 k-points) to 2.6 min (3 k-points) on 16 vCPUs (Intel Xeon), summing to 11 min.", "Together these used 20 vCPU-hours.", "These runs were for 5 cuts of its faces together."]}}